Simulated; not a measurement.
{"formula": "YMg3Ag", "space_group": "P2_1/m", "property": "orbital make-up of the electronic states", "method": {"name": "r²SCAN, with Löwdin's projections of the states", "program": "our DFT code", "known_error": "In our tests on 61 crystals, our DFT code and VASP agreed within 0.05 eV on a centre and 1 point on a share nine times in ten, but another choice of orbitals often changes a share by 10 to 60% of itself, and typically moves a centre by 0.1 eV, or by 0.3 for an early metal's d and 0.7 for a metal's p."}, "notes": ["Our DFT code projects the states on free atoms' orbitals, made orthogonal by Löwdin's method, and our own script averages over energy, so counts and shares are approximate.", "A shell's centre is the mean energy of the middle 80% of its filled states, over all its element's atoms, and its marks are the means around their 10% and 90% points. Its count includes its share of the bonds, so a formally empty shell has one too.", "Energies are from the Fermi level, and states are counted down to −12 eV, or −17 for Y 4d. A shell may have gaps between its marks, so its centre is a mean and needn't be a level. Weight in a distant band can pull a mark far out, and the centre too.", "Densities of states are of both spins, and are converged to about 5%, except beside narrow peaks and in dips. Those at the Fermi level are averaged over about 0.1 eV, so beside a steep edge they take in its tail.", "The d shell of Y is wide enough to take in part of the neighbours' states, so its weight in the filled states and at the Fermi level can be too high."], "caution": "Some of these results are doubtful; see the notes after them.", "structure": {"cell": {"a": 5.656, "b": 5.854, "c": 7.565, "beta": 111.05}, "sites": [["Y", "2e", 0.0939, 0.25, 0.379], ["Mg", "2e", 0.0426, 0.25, 0.9017], ["Mg", "4f", 0.5024, 0.0018, 0.8027], ["Ag", "2e", 0.6728, 0.25, 0.5409]], "relaxed_in": "r²SCAN", "starting_structure": "a calculated one from the Alexandria database"}, "values": {"filled_shells": {"Y 4d": {"electrons_per_atom": 2.5, "centre_eV": -1.6, "lower_mark_eV": -4.7, "upper_mark_eV": -0.2}, "Ag 4d": {"electrons_per_atom": 9.8, "centre_eV": -5.55, "lower_mark_eV": -5.8, "upper_mark_eV": -5.1}}, "states_at_the_fermi_level_per_eV_per_atom": 0.51, "mean_states_per_eV_per_atom_in_ranges_from_the_fermi_level": {"−1.5 to 0 eV": 0.49, "−0.3 to 0 eV": 0.48, "0 to 0.3 eV": 0.56, "0 to 1.5 eV": 0.59}, "shares_at_the_fermi_level_percent": {"Y 4d": 44, "Ag 4d": 2, "the rest": 54}, "states_at_the_fermi_level_per_eV_per_atom_of_its_element": {"Y 4d": 1.14, "Ag 4d": 0.039}}, "ground_state": {"method": "r²SCAN", "program": "our DFT code", "energy_above_hull_meV_per_atom": 42, "magnetic_order": "none"}, "notes_on_the_results": {"notes": ["Within 1.5 eV of the Fermi level the density of states, per eV and atom and averaged over about 0.1 eV, is highest (0.68) at +0.60 eV. Within 1.5 eV of the Fermi level it is lowest (0.40) at the lower end of that range.", "The rest of the states lies in shells that aren't named, such as most elements' outer s, or in no orbital, as between the atoms. At the Fermi level it is so large that the named shells are a poor description. Most metals' empty p shells aren't projected on, so their neighbours' counts and shares take in part of that weight."]}, "run_times": {"this_property": ["Our DFT code, r²SCAN single point with density of states (10 atoms, 210 k-points, 1,430-point k-mesh for the density of states): 48 s on 16 vCPUs (AMD EPYC)."]}}